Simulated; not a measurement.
{"formula": "AlN", "space_group": "Fm-3m", "property": "point defect", "of": {"defect": "interstitial Al"}, "method": {"name": "DD-RSH-CAM supercell at one k-point, with the atoms held where r²SCAN left them after a search in PBEsol, and corrected for its size", "program": "VASP 6.6.1, with our DFT code for the band gap and the permittivities, and pydefect 0.10.1 for the correction", "known_error": "This sort of defect wasn't checked systematically, but donors' levels deeper than 0.1 eV were 0.4 eV from measured ones on average, and anion vacancies' 0.2 eV."}, "notes": ["Each charge's spin was chosen at a k-point that splits degenerate levels, and in PBEsol unless another came close there, so a higher one may be the true one. Only the nearest neighbours are listed, so longer bonds may be left out.", "The remaining notes are on the crystal's structure and ground state.", "A real form can lie above another if it is made at high pressure or temperature. DFT can also misrank two forms, as r²SCAN puts rutile above anatase, and hcp Co above bcc.", "The gap in r²SCAN is typically 20 to 30% too narrow, by our tests."], "caution": "Some of these results are doubtful; see the notes after them.", "structure": {"cell": {"a": 4.038}, "sites": [["Al", "4a", 0, 0, 0], ["N", "4b", 0.5, 0.5, 0.5]], "relaxed_in": "r²SCAN", "starting_structure": "a calculated one from the Materials Project"}, "values": {"host_band_gap_eV": 6.78, "stable_charges": [3, 2, 1, -1, -2, -3], "further_charges_may_be_stable": true, "transition_levels": [{"charges": "+3/+2", "above_valence_band_eV": 3.39, "below_conduction_band_eV": 3.39}, {"charges": "+2/+1", "above_valence_band_eV": 4.27, "below_conduction_band_eV": 2.51}, {"charges": "+1/-1", "above_valence_band_eV": 5.42, "below_conduction_band_eV": 1.36}, {"charges": "-1/-2", "above_valence_band_eV": 6.15, "below_conduction_band_eV": 0.63}, {"charges": "-2/-3", "above_valence_band_eV": 6.2, "below_conduction_band_eV": 0.57}]}, "ground_state": {"method": "r²SCAN", "program": "our DFT code", "energy_above_hull_meV_per_atom": 169, "magnetic_order": "none"}, "notes_on_the_results": {"notes": ["Charges from +3 to −3 were calculated, in a supercell of 78 atoms whose images lie 9.5 Å apart. There, at one mean-value k-point, away from Γ, VASP relaxed 13 defect structures with PBEsol, and then, with r²SCAN, the best at each charge that the defect held. A relaxation stops, often at its first step in the second functional, once it is predicted to gain under 4 meV more in the first or 8 meV in the second, and that gain is counted. One that runs out of steps may have up to 50 meV left. The size correction (after Kumagai and Oba) uses a static permittivity of 17.9.", "VASP then ran DD-RSH-CAM on seven of the defect's structures and on the perfect cell, with the atoms held. Those are the states that were stable in r²SCAN or might become so, and the hybrid hasn't tested any other charge. The valence-band top is the perfect cell's highest level, moved by r²SCAN's step from its k-point to the true top, and the gap of 6.8 eV is DD-RSH-CAM's by our DFT code. DD-RSH-CAM's share of exact exchange falls from 100% at short range to 21% at long range, which is the inverse of the crystal's electronic permittivity, and is half way between at 0.3 Å.", "As the Fermi level rises through the gap, the defect's charge goes from +3 to +2, then +1, then −1, then −2, then −3. (+3/+2) lies 3.39 eV above the valence-band top and 3.39 eV below the conduction-band bottom. (+2/+1) lies 4.27 eV above the valence-band top and 2.51 eV below the conduction-band bottom. (+1/−1) lies 5.42 eV above the valence-band top and 1.36 eV below the conduction-band bottom. It takes more than one electron at once, but there the charge 0 lies 0.10 eV higher, so near that a negative U isn't shown. (−1/−2) lies 6.15 eV above the valence-band top and 0.63 eV below the conduction-band bottom. (−2/−3) lies 6.20 eV above the valence-band top and 0.57 eV below the conduction-band bottom.", "At a charge of +3, it has 4 N at 1.76 Å. At a charge of +2, with one unpaired electron and 56% of the atoms' spin on two Al, it has 4 N at 1.78 to 2.06 Å and 1 Al at 2.15 Å, and one Al atom has moved 0.9 Å away from it. At a charge of +1, it has 3 N at 1.81 Å and 1 Al at 2.06 Å, and one Al atom has moved 1.0 Å away from it. At a charge of −1, it has 4 N at 1.88 to 2.15 Å and 2 Al at 2.14 Å. At a charge of −2, with one unpaired electron and 69% of the atoms' spin on four Al and two N, it has 4 N at 1.86 to 2.20 Å and 2 Al at 2.15 Å, and 2 Al atoms have moved 0.7 Å away from it.", "Where this defect's charge is −3, an atom has left its site, or a carrier lies some way off, so the defect has no clear centre. The size correction's point charge is then put at whichever of several places, among the defect's parts, makes the correction largest. One point charge describes so extended a defect only roughly, so that energy and its levels are less sure.", "At a charge of −3, besides the usual starting structures, one of the structures began with this Al in the void that it takes at a charge of +1. No such starting structure gave a lower state that holds its charge.", "The charge −2 is stable by only 0.02 eV, which is within this method's error, so it may not be stable at all.", "The remaining notes are on the crystal's structure and ground state.", "The crystal lies 169 meV per atom above another structure of this formula, a measured one (COD 9008860) in space group P6_3mc."]}, "run_times": {"this_property": ["Our DFT code, r²SCAN DFPT permittivity and Born charges with their ground state (2 atoms, 8×8×8 k-mesh, further k-points of its own for the field's response): 5 s on 4 vCPUs (AMD EPYC).", "Our DFT code, RPA@r²SCAN dielectric matrix at one q-point with its ground state (2 atoms, 3×3×3 k-mesh, 148 empty bands, 150 eV screening cutoff): 1 s on 4 vCPUs (AMD EPYC).", "Our DFT code, DD-RSH-CAM single point (2 atoms, 7×7×7 k-mesh): 4 s on 16 vCPUs (AMD EPYC).", "Our DFT code, DD-RSH-CAM's screened stand-in single point with band energies (2 atoms, 7×7×7 k-mesh, bands at 1 k-point): 5 s on 16 vCPUs (AMD EPYC).", "Our DFT code, r²SCAN single point (2 atoms, 8×8×8 k-mesh): 4 s on 4 vCPUs (Intel Xeon).", "Our DFT code, HSE06 single point with band energies (2 atoms, 7×7×7 k-mesh, bands at 1 k-point): 4 s on 16 vCPUs (AMD EPYC).", "Our DFT code, r²SCAN single point with band energies (2 atoms, 10×10×10 k-mesh, bands at 4 k-points): 2 s on 4 vCPUs (AMD EPYC).", "Our DFT code, r²SCAN DFPT Γ-point phonons, permittivity and Born charges with their ground state (2 atoms, 8×8×8 k-mesh, further k-points of its own for the field's response): 5 s on 4 vCPUs (AMD EPYC).", "pydefect, finite-size charge corrections, 23 runs: 2 to 3 s each on 4 vCPUs, summing to 54 s.", "Its runs, timed or not, include those on the perfect crystal, and the semilocal search for the defect's structures."]}}